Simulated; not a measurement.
{"title": "Co-reactant's ligand exchange, on TiN(111), with a full layer of NH in the places of the next N: first TiBr₄ binds at N–H and loses Br as HBr; and in this step NH₃ replaces the grafted group's Br with NH₂, releasing HBr", "sort": "co-reactant's ligand exchange", "process": "Steps of this sort occur in a co-reactant's half-cycle of atomic layer deposition. These molecules and this surface are one of many combinations that were calculated for comparison, and need not be a working process.", "equation": "N–TiBr₃* + NH₃ → N–TiBr₂(NH₂)* + HBr", "notation": "A star marks what is bound to the surface. The atoms before a grafted atom count the surface's hydrogens that its ligands have taken, and it may be bonded to more.", "surface": "TiN(111), with a full layer of NH in the places of the next N, carrying the product of N–H* + TiBr₄ → N–TiBr₃* + HBr. Its Ti atom is bonded to one N and two NH of the face's own", "molecules": ["TiBr₄, titanium tetrabromide", "NH₃, ammonia", "HBr, hydrogen bromide"], "series": [{"series": "on several surfaces: first TiBr₄ binds at X–H and loses Br as HBr; and in this step NH₃ replaces the grafted group's Br with NH₂, releasing HBr", "what_changes": "the surface", "here": "TiN(111), with a full layer of NH in the places of the next N"}, {"series": "on TiN(111), with a full layer of NH in the places of the next N: first TiL₄ binds at N–H and loses L as HL; and in this step NH₃ replaces the grafted group's L with NH₂, releasing HL", "what_changes": "the ligand L", "here": "Br"}], "method": {"slab": "The slab was cut from the bulk crystal, with 7 atomic layers, of which 4 are Ti. The lowest 3 are held at the bulk's places. A held layer of O covers its back. The cell has r²SCAN+rVV10's own lattice constants. The full, ordered layer is an idealised ending. For this record DFT relaxed all but the 48 held atoms of the slab's 123 (Ti₄₉N₄₈H₁₁O₁₂Br₃), in a periodic cell of 10.35 by 10.35 Å at 120° (0.93 nm²) that is 30 Å high.", "dft": "Plane-wave PAW DFT in our DFT code, with a cutoff of 540 eV (around which the plane waves fade out), a 3×3 mesh of k-points shifted from Γ by 0.5 and 0.5 of a step, Gaussian smearing of 0.2 eV and a dipole correction. Each gas is one molecule in a box, at the same cutoff. Structures were converged on r²SCAN+rVV10's own forces, to 0.03 eV/Å unless a doubt says otherwise, by our optimiser, in which a learned potential only chooses the next point. Each energy is then a single point with a search for lower electronic states, magnetic ones included. The values in rev-vdW-DF2 and RPBE are such single points on r²SCAN+rVV10's structures, and not those methods' own minima or saddles. RPBE has no dispersion term, so can put a state that dispersion binds, as it does a large adsorbed molecule, far too high.", "search": "Paths were searched with the potential PET-MAD (PET-MAD-S 1.6, learned from r²SCAN without spin), with D3(BJ) added. From 12 choices of reacting atoms it relaxed 206 poses with the bonds half made, tried to climb from 32 of them to saddles, and drove the bonds from 20 other starts, and found 16 paths, repeats included. The choices were of these sorts: at the grafted Ti, with the molecule's hydrogen going straight to the Br; at the grafted Ti, with the molecule's proton passed on by an NH bonded to three Ti; at the grafted Ti, with the molecule's proton passed on by an NH bonded to four Ti. A second learned potential made 152 further searches for saddles and relaxed 200 poses of the adsorbed gas. 10 of the lowest paths were then tried in DFT. The record gives one that runs downhill from the gas if there is one, and otherwise the lowest, preferring those without side reactions. Each saddle has a negative curvature in DFT, and was followed down on both sides. A lower path, or another reaction altogether, may exist. Any barrier between the gas and the path's start wasn't searched for in DFT.", "zero_point_terms": "They are harmonic, from the vibrations of 18 atoms at and around the reacting bonds, with all the others held. Each is for r²SCAN+rVV10's own states, and needn't suit a method whose value is between others.", "warnings": "The optimiser's points go through the program's interface for dynamics, which can warn of a trajectory's energy whenever the search jumps to an unrelated structure. A real change of electronic state at a given structure shows against its single point, and is then listed as a doubt."}, "known_errors": ["This sort of step missed our check against measurements. Against 4 measured apparent activation energies, of silanes with silica's OH and of water with Al–CH₃, with zero-point terms added, r²SCAN+rVV10 was off by 0.27 eV on average (31% of their mean size), and too low in 2. On the same structures the error was 0.26 eV (30%) in HSE06-D3(BJ), 0.28 eV (33%) in rev-vdW-DF2, 0.48 eV (56%) in RPBE. Of 5 differences over 0.3 eV between those cases, r²SCAN+rVV10 had the right sign in 3, and was off by 0.45 eV (55%) on average. One reference was measured in supercritical CO₂, and one is our slope through two measured rates. No barrier of a metal precursor, or on a nitride, was checked. As a rough test of energies, one molecule's ligand exchanges in r²SCAN+rVV10 released this share of a whole cycle's measured heat, which includes the film's condensation: 72% for Al₂O₃.", "In 97 random steps of this kind, searched with one potential, a second search with twice the tries found a path more than 0.1 eV lower, or one with no barrier, in 16, where barriers averaged 0.9 eV. Three slower ones hadn't ended, and neither search can find a mechanism that wasn't among its routes.", "On our structures, mostly of non-metals, VASP's single points repeated 133 of r²SCAN+rVV10's barriers to 0.008 eV on average (1% of their mean size), and 159 reaction energies to 0.012 eV (1%). A finer k-mesh moved such values by under 0.01 eV on average (under 1%), and by 0.17 eV at most.", "Energies are electronic ones, extrapolated to no smearing, with no zero-point, thermal or entropy terms and no spin–orbit coupling. They hold for this slab and coverage, and the slab's size wasn't varied for this case."], "doubts": ["Some of these results are doubtful; see the notes after them."], "reacting_bonds": {"site_and_mechanism": "at the grafted Ti, with the molecule's proton passed on by an NH bonded to three Ti", "bonds_to_form": ["Ti120–N124", "H125–N87", "H88–Br121"], "bonds_to_break": ["N124–H125", "N87–H88"], "bonds_free_to_break_or_stay": ["Ti120–Br121"]}, "outcome": "Two saddles were found on the path. The path's largest rise is from the adsorbed complex to the products apart.", "values": [{"quantity": "barrier"}, {"quantity": "saddle's energy from the gas"}, {"quantity": "reverse barrier"}, {"quantity": "largest rise", "definition": "Each method's own largest rise from one state to a later one, between the reactants and the products, among the states that it calculated. In r²SCAN+rVV10 it's from the adsorbed complex to the products apart.", "eV": {"r²SCAN+rVV10": 1.93, "rev-vdW-DF2": 1.83, "RPBE": 1.63}, "agreement": "The slab's 2 methods with dispersion span 0.10 eV, or 5% of r²SCAN+rVV10's value.", "zero_point_term_to_add_eV": {"r²SCAN+rVV10": -0.16}}, {"quantity": "adsorption energy", "definition": "The energy of the adsorbed complex less that of the reactants apart. It's negative where the gas binds, before it reacts. Only places near the reacting sites were searched.", "eV": {"r²SCAN+rVV10": -0.71, "rev-vdW-DF2": -0.67, "RPBE": -0.31}, "agreement": "The slab's 2 methods with dispersion agree on the sign, and span 0.04 eV, or 6% of r²SCAN+rVV10's value. RPBE, without dispersion, has the same sign as r²SCAN+rVV10.", "zero_point_term_to_add_eV": {"r²SCAN+rVV10": 0.08}}, {"quantity": "reaction energy", "definition": "The energy of the products apart less that of the reactants apart. It's negative where the step releases energy. The surface after was relaxed from this path's end, and may not be in its lowest form.", "eV": {"r²SCAN+rVV10": 1.22, "rev-vdW-DF2": 1.16, "RPBE": 0.89}, "agreement": "The slab's 2 methods with dispersion agree on the sign, and span 0.06 eV, or 5% of r²SCAN+rVV10's value. RPBE, without dispersion, has the same sign as r²SCAN+rVV10.", "zero_point_term_to_add_eV": {"r²SCAN+rVV10": -0.08}}, {"quantity": "reaction energy to the lowest product found", "definition": "The same equation's energy, to the lowest product of a separate search over sites and conformers, which a learned potential proposed and DFT relaxed. No path to that product was calculated. This case's series take this value. Its route or site, before it relaxed: at the grafted Ti, with the molecule's proton passed on by an NH bonded to three Ti.", "eV": {"r²SCAN+rVV10": 0.99, "rev-vdW-DF2": 0.94, "RPBE": 0.9}, "agreement": "The slab's 2 methods with dispersion agree on the sign, and span 0.05 eV, or 5% of r²SCAN+rVV10's value. RPBE, without dispersion, has the same sign as r²SCAN+rVV10."}, {"quantity": "reaction energy before anything leaves", "definition": "The energy of the path's end less that of the reactants apart.", "eV": {"r²SCAN+rVV10": 0.94, "rev-vdW-DF2": 0.93, "RPBE": 1.14}, "agreement": "The slab's 2 methods with dispersion agree on the sign, and span 0.01 eV, or 1% of r²SCAN+rVV10's value. RPBE, without dispersion, has the same sign as r²SCAN+rVV10.", "zero_point_term_to_add_eV": {"r²SCAN+rVV10": -0.04}}, {"quantity": "desorption energy of what leaves", "definition": "The energy of the products apart less that of the path's end. It includes the surface's relaxation afterwards, and no barrier to it was searched for.", "eV": {"r²SCAN+rVV10": 0.28, "rev-vdW-DF2": 0.23, "RPBE": -0.24}, "agreement": "The slab's 2 methods with dispersion agree on the sign, and span 0.05 eV, or 18% of r²SCAN+rVV10's value. RPBE, without dispersion, has the opposite sign to r²SCAN+rVV10.", "zero_point_term_to_add_eV": {"r²SCAN+rVV10": -0.04}}], "notes": ["Where two minima follow each other on the path, the saddle between them wasn't located. They can differ in conformation or in bonding."], "states": {"about": "All of these are r²SCAN+rVV10's, unless a key names another method. An atom's number is its place in the cell, and a bonded neighbour is any atom within about 1.3 times the sum of the covalent radii, which at a saddle can be a mere contact. Energies count from the surface before the step, with any arriving gas far away. An imaginary wavenumber is from DFT's curvature along a direction that the optimiser's model gave, so its size is a lower limit. Stiff vibrations are the harmonic ones above 1300 cm⁻¹, of the atoms around the reacting bonds alone. Where a molecule has no bound empty level, its LUMO is a state of its box. A d band's centre is taken from 10 eV below the Fermi level to 5 eV above. The dipole is the whole cell's, and is positive where its positive end is on top.", "in_order": [{"state": "the surface before the step", "is": "a minimum", "lengths_Å": {"H88–Br121": 3.61, "N87–H88": 1.02, "Ti120–Br121": 2.49}, "stiff_vibrations_per_cm": [3367, 3373, 3487], "bonded_neighbours_Å": {"N87": "H88 1.02, Ti74 2.02, Ti77 2.02, Ti81 2.03", "H88": "N87 1.02", "Ti120": "N95 1.93, N96 2.19, N91 2.19, Br122 2.49, Br121 2.49, Br123 2.64", "Br121": "Ti120 2.49"}, "bader_charges_e": {"N87": -1.46, "H88": 0.41, "Ti120": 2.01, "Br121": -0.58}, "work_function_eV": 5.55, "d_band_centres_from_the_fermi_level_eV": {"Ti120": 0.5}, "dipole_e_Å": 0.18}, {"state": "the arriving gas", "is": "a molecule of NH₃", "lengths_Å": {"N124–H125": 1.01}, "stiff_vibrations_per_cm": [1670, 1671, 3475, 3592, 3594], "bonded_neighbours_Å": {"N124": "H127 1.01, H125 1.01, H126 1.01", "H125": "N124 1.01"}, "bader_charges_e": {"N124": -1.05, "H125": 0.35}, "homo_lumo_gap_eV": {"r²SCAN+rVV10": 6.23}}, {"state": "the adsorbed complex", "is": "a minimum off the path, the lowest that was found with the gas whole, which may lie at another site", "energy_eV": -0.71, "lengths_Å": {"N124–H125": 1.02, "N124–H105": 1.86, "H125–Br123": 2.77}, "stiff_vibrations_per_cm": [1653, 1661, 3343, 3381, 3412, 3493, 3522, 3564], "bonded_neighbours_Å": {"H105": "N104 1.05", "Br123": "Ti120 2.69", "N124": "H126 1.01, H127 1.02, H125 1.02", "H125": "N124 1.02"}, "bader_charges_e": {"H105": 0.48, "Br123": -0.67, "N124": -1.1, "H125": 0.39, "sum over the atoms from the gas": 0.05}, "work_function_eV": 5.22, "dipole_e_Å": 0.35}, {"state": "the path's start", "is": "a minimum", "energy_eV": -0.21, "lengths_Å": {"Ti120–N124": 2.26, "H125–N87": 2.31, "H88–Br121": 5.09, "N124–H125": 1.02, "N87–H88": 1.02, "Ti120–Br121": 2.53}, "other_bonds_since_the_reactants": "N91–Ti120 and N96–Ti120 parted"}, {"state": "saddle 1", "is": "a saddle", "energy_eV": 0.52, "lengths_Å": {"Ti120–N124": 2.01, "H125–N87": 1.15, "H88–Br121": 5.08, "N124–H125": 1.48, "N87–H88": 1.03, "Ti120–Br121": 2.55}, "angles_deg": {"H125–N124–Ti120": 99, "Br121–Ti120–N124": 82, "N124–H125–N87": 170, "H88–N87–H125": 93, "N87–H88–Br121": 63, "Ti120–Br121–H88": 57}, "imaginary_wavenumber_per_cm": 324, "stiff_vibrations_per_cm": [1519, 1762, 3236, 3285, 3394, 3483, 3579], "bonded_neighbours_Å": {"N87": "H88 1.03, H125 1.15, Ti74 2.09, Ti81 2.13, Ti77 2.20", "H88": "N87 1.03, Ti77 2.10", "Ti120": "N95 1.88, N124 2.01, Br123 2.52, Br122 2.54, Br121 2.55", "Br121": "Ti120 2.55", "N124": "H127 1.01, H126 1.01, Ti120 2.01", "H125": "N87 1.15"}, "bader_charges_e": {"N87": -1.5, "H88": 0.38, "Ti120": 2.02, "Br121": -0.61, "N124": -1.24, "H125": 0.5}, "work_function_eV": 4.94, "dipole_e_Å": 0.5, "other_bonds_since_the_reactants": "Ti77–H88 formed, and N91–Ti120 and N96–Ti120 parted"}, {"state": "intermediate 1", "is": "a minimum", "energy_eV": 0.51, "lengths_Å": {"Ti120–N124": 1.97, "H125–N87": 1.08, "H88–Br121": 5.05, "N124–H125": 1.67, "N87–H88": 1.03, "Ti120–Br121": 2.56}, "other_bonds_since_the_reactants": "Ti77–H88 formed, and N91–Ti120 and N96–Ti120 parted"}, {"state": "intermediate 2", "is": "a minimum", "energy_eV": 0.48, "lengths_Å": {"Ti120–N124": 1.86, "H125–N87": 1.02, "H88–Br121": 2.28, "N124–H125": 2.97, "N87–H88": 1.05, "Ti120–Br121": 4.95}, "other_bonds_since_the_reactants": "N91–Ti120 and N96–Ti120 parted"}, {"state": "saddle 2", "is": "a saddle", "energy_eV": 1.03, "lengths_Å": {"Ti120–N124": 1.88, "H125–N87": 1.02, "H88–Br121": 1.53, "N124–H125": 2.41, "N87–H88": 1.63, "Ti120–Br121": 4.8}, "angles_deg": {"H125–N124–Ti120": 81, "Br121–Ti120–N124": 40, "N124–H125–N87": 150, "H88–N87–H125": 74, "N87–H88–Br121": 165, "Ti120–Br121–H88": 59}, "imaginary_wavenumber_per_cm": 215, "stiff_vibrations_per_cm": [1418, 1531, 3434, 3438, 3449, 3473, 3568], "bonded_neighbours_Å": {"N87": "H125 1.02, Ti77 2.03, Ti74 2.06, Ti81 2.14", "H88": "Br121 1.53", "Ti120": "N95 1.83, N124 1.88, Br123 2.43, Br122 2.44", "Br121": "H88 1.53", "N124": "H127 1.01, H126 1.02, Ti120 1.88", "H125": "N87 1.02"}, "bader_charges_e": {"N87": -1.49, "H88": 0.29, "Ti120": 1.99, "Br121": -0.38, "N124": -1.25, "H125": 0.39}, "work_function_eV": 4.5, "dipole_e_Å": 0.72, "other_bonds_since_the_reactants": "N91–Ti120 and N96–Ti120 parted"}, {"state": "the path's end", "is": "a minimum", "energy_eV": 0.94, "lengths_Å": {"Ti120–N124": 1.88, "H125–N87": 1.02, "H88–Br121": 1.44, "N124–H125": 2.47, "N87–H88": 2.72, "Ti120–Br121": 4.93}, "stiff_vibrations_per_cm": [1511, 2415, 3441, 3448, 3488, 3491, 3596], "bonded_neighbours_Å": {"N87": "H125 1.02, Ti77 2.02, Ti74 2.03, Ti81 2.03", "H88": "Br121 1.44", "Ti120": "N95 1.83, N124 1.88, Br122 2.44, Br123 2.44", "Br121": "H88 1.44", "N124": "H127 1.01, H126 1.02, Ti120 1.88", "H125": "N87 1.02"}, "bader_charges_e": {"N87": -1.47, "H88": 0.18, "Ti120": 1.99, "Br121": -0.19, "N124": -1.24, "H125": 0.38}, "work_function_eV": 4.2, "dipole_e_Å": 0.88, "other_bonds_since_the_reactants": "N91–Ti120 and N96–Ti120 parted"}, {"state": "the surface after the step", "is": "a minimum", "lengths_Å": {"Ti120–N124": 1.89, "H125–N87": 1.02, "N124–H125": 2.42}, "stiff_vibrations_per_cm": [1505, 3454, 3456, 3494, 3497, 3601], "bonded_neighbours_Å": {"N87": "H125 1.02, Ti77 2.01, Ti81 2.03, Ti74 2.03", "Ti120": "N95 1.82, N124 1.89, Br123 2.44, Br122 2.44", "N124": "H127 1.01, H126 1.01, Ti120 1.89", "H125": "N87 1.02"}, "bader_charges_e": {"N87": -1.46, "Ti120": 1.99, "N124": -1.25, "H125": 0.38}, "work_function_eV": 4.03, "dipole_e_Å": 0.97, "other_bonds_since_the_reactants": "N91–Ti120 and N96–Ti120 parted"}, {"state": "the leaving gas", "is": "a molecule of HBr", "lengths_Å": {"H88–Br121": 1.42}, "stiff_vibrations_per_cm": [2638], "bonded_neighbours_Å": {"H88": "Br121 1.42", "Br121": "H88 1.42"}, "bader_charges_e": {"H88": 0.13, "Br121": -0.13}, "homo_lumo_gap_eV": {"r²SCAN+rVV10": 6.8}}]}, "structures": {"about": "Positions in Å of the reacting groups and the atoms that hold them, with the vacuum along +z. The slab is periodic in its plane, so two bonded atoms may be printed a cell apart. The minima and saddles are r²SCAN+rVV10's.", "the path's start": "Ti74 0.86 1.50 14.33; Ti77 3.45 -0.01 14.27; Ti81 3.45 2.99 14.31; N87 2.60 1.48 15.36; H88 2.89 1.38 16.33; N95 2.59 4.48 15.57; Ti120 2.56 4.41 17.39; Br121 0.45 5.32 18.44; Br122 4.38 3.01 18.44; Br123 3.73 6.40 18.30; N124 1.45 2.51 17.93; H125 1.15 2.04 17.07; H126 2.04 1.89 18.46; H127 0.62 2.73 18.48", "saddle 1": "Ti74 0.83 1.51 14.28; Ti77 3.49 -0.03 14.22; Ti81 3.47 2.99 14.31; N87 2.53 1.49 15.49; H88 2.53 0.58 15.98; N95 2.59 4.50 15.53; Ti120 2.53 4.58 17.41; Br121 0.13 4.42 18.29; Br122 4.90 4.45 18.29; Br123 2.49 6.89 18.43; N124 2.52 2.62 17.85; H125 2.51 2.08 16.47; H126 3.36 2.26 18.29; H127 1.71 2.28 18.35", "saddle 2": "Ti74 0.84 1.48 14.28; Ti77 3.44 0.01 14.32; Ti81 3.47 2.99 14.26; N87 2.55 1.46 15.43; H88 2.36 0.54 16.77; N95 2.59 4.47 15.46; Ti120 2.72 4.70 17.28; Br121 2.17 0.03 18.20; Br122 3.75 6.62 18.39; Br123 0.57 4.56 18.39; N124 3.67 3.26 18.00; H125 2.53 2.10 16.22; H126 3.74 3.27 19.01; H127 3.86 2.31 17.69", "the path's end": "Ti74 0.85 1.49 14.29; Ti77 3.45 0.00 14.30; Ti81 3.46 2.99 14.30; N87 2.58 1.49 15.35; H88 1.50 -0.27 17.11; N95 2.59 4.48 15.46; Ti120 2.61 4.51 17.28; Br121 1.78 -0.19 18.52; Br122 3.62 6.43 18.41; Br123 0.45 4.39 18.40; N124 3.57 3.04 17.97; H125 2.48 1.52 16.36; H126 3.62 2.95 18.98; H127 3.91 2.20 17.53"}, "notes_on_the_results": {"doubts": ["The path's start lies 0.49 eV above the adsorbed complex. No path up to it was converged, so a higher saddle may lie there. Or a much easier way may start from that complex.", "Another proposed path, which might be lower, came to nothing in DFT. The path has a hump, at which no saddle was found."]}, "run_times": ["search for the lowest product with the learned potential PET-MAD and D3(BJ), 2 runs (125 to 127 atoms): 280 to 310 s each on 16 vCPUs (AMD EPYC, Intel Xeon).", "first guesses at the step's saddles with the learned potential PET-MAD and D3(BJ), 2 runs (125 to 127 atoms): 410 to 560 s each on 16 vCPUs (AMD EPYC).", "relaxations with a learned potential, and not DFT, 3 runs (123 to 127 atoms): 36 to 55 s each on one shared H100.", "checks of the proposed structures with the learned potential PET-MAD and D3(BJ), 3 runs (125 to 127 atoms): 50 to 1,276 s each on 8 vCPUs (AMD EPYC).", "r²SCAN+rVV10 relaxation in our DFT code, with the learned potential PET-MAD choosing the steps, 10 runs (120 to 127 atoms): 143 to 867 s each on 16 vCPUs (AMD EPYC, Intel Xeon).", "r²SCAN+rVV10 single point in our DFT code, with a search for lower electronic states, 16 runs (120 to 127 atoms): 461 to 1,665 s each on 16 vCPUs (AMD EPYC, Intel Xeon, Intel Xeon 6975P-C).", "r²SCAN+rVV10 relaxation of a molecule in our DFT code, with the learned potential PET-MAD choosing the steps, 3 runs (2 to 5 atoms): 14 to 20 s each on 8 vCPUs (AMD EPYC).", "r²SCAN+rVV10 single point of a molecule in our DFT code, with a search for lower electronic states, 3 runs (2 to 5 atoms): 16 to 29 s each on 8 vCPUs (AMD EPYC).", "search for the step's paths with the learned potential PET-MAD and D3(BJ) (127 atoms): 12,370 s on 16 vCPUs (AMD EPYC).", "searches for saddles and their ends with a learned potential, and not DFT, 3 runs (127 atoms): 21 to 599 s each on one shared H100.", "turning groups about their bonds, with no energies: 3 s on 4 vCPUs (AMD EPYC).", "r²SCAN+rVV10 search for saddles and their ends in our DFT code, with the learned potential PET-MAD choosing the steps (127 atoms): 17,136 s on 16 vCPUs (AMD EPYC).", "rev-vdW-DF2 single point in our DFT code, with a search for lower electronic states, 2 runs (123 to 125 atoms): 538 to 1,076 s each on 16 vCPUs (Intel Xeon).", "RPBE single point in our DFT code, with a search for lower electronic states, 2 runs (123 to 125 atoms): 321 to 337 s each on 16 vCPUs (AMD EPYC).", "rev-vdW-DF2 single point of a molecule in our DFT code, with a search for lower electronic states, 2 runs (2 to 4 atoms): 10 to 21 s each on 8 vCPUs (AMD EPYC, Intel Xeon).", "RPBE single point of a molecule in our DFT code, with a search for lower electronic states, 2 runs (2 to 4 atoms): 6 to 11 s each on 8 vCPUs (AMD EPYC, Intel Xeon).", "rev-vdW-DF2 single points on 5 structures in our DFT code, with a search for lower electronic states (127 atoms): 1,613 s on 16 vCPUs (AMD EPYC).", "RPBE single points on 5 structures in our DFT code, with a search for lower electronic states (127 atoms): 1,513 s on 16 vCPUs (AMD EPYC).", "r²SCAN+rVV10 force constants by finite differences in our DFT code, 6 runs (123 to 127 atoms): 2,840 to 9,485 s each on 16 vCPUs (AMD EPYC, Intel Xeon).", "r²SCAN+rVV10 force constants by finite differences in our DFT code, 2 runs (2 to 4 atoms): 44 to 45 s each on 8 vCPUs (AMD EPYC, Intel Xeon)."]}